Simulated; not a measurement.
{"property": "adsorption energy", "adsorbate": "SiH2Cl2", "adsorbate_name": "dichlorosilane", "adsorbate_formula": "H2Cl2Si", "surface": "bare Ru(0001)", "series": ["Adsorption of the chlorosilanes on bare Ru(0001), changing the number of Cl", "Adsorption of the disubstituted silanes, SiH2X2, on bare Ru(0001), changing the group X", "Adsorption of SiH2Cl2 on the close-packed faces of bare metals, changing the metal", "Adsorption of SiH2Cl2 on the metals, nitrides and oxides that meet in selective deposition, changing the surface", "Adsorption of SiH2Cl2 on Ru(0001), changing how the surface is ended"], "definition": "The energy of the slab with one adsorbate, less those of the relaxed clean slab and the free adsorbate, so that a negative one means binding. It has no zero-point, thermal or spin–orbit term.", "method": "Plane-wave PAW DFT, with a dipole correction and Gaussian smearing of 0.2 eV, extrapolated to none. r²SCAN+rVV10 relaxed the slabs at a cutoff of 570 eV with a shifted 2×2 mesh, and their energies are single points with a shifted 3×3 mesh. rev-vdW-DF2 and vdW-DF2 each relaxed the lowest structure and its references again, with no search of its own (so a looser form may be lower in it) and with the slab scaled to its own lattice, at 510 eV (570 for vdW-DF2). The free adsorbate is in a box, at Γ with 0.01 eV of smearing. The DFT code's cutoffs are the middle of a smooth edge, and its single points have its search for lower electronic states. The slab's runs have no spin.", "slab": "The slab was cut from the bulk crystal, with 4 atomic layers. The lowest 2 are held at the bulk's places. Its cell has 64 Ru, and one adsorbate on one side, which is 0.99 per nm².", "search": "The learned potential PET-MAD with D3 and another learned potential proposed poses from 208 starts and 48 further moves. DFT took a few steps in 18 trials, and went on to relax 8. The search was for the whole molecule, and didn't look for its reactions, whose products may lie much lower. Starts were put in contact, so a barrier may lie between the gas and a structure here.", "known_errors": "Against 21 measured energies of atoms, CH₃, CO and NO on late transition metals, most at a higher coverage than ours, r²SCAN+rVV10 failed our check. It missed them by 0.55 eV on average (23% of their mean), always binding too strongly, and changes between like cases by 0.14 eV (38%). The other methods' errors in the energies were 20% in rev-vdW-DF2, 8% in vdW-DF2 and 8% in RPBE. For CO and NO alone r²SCAN+rVV10's error was 51%, and it put CO on another site on 4 of 5 metals where it is measured on top. None of those adsorbates had Cl or Si. Against the RPA on its own structures, on Cu, Ru, Mo and TiN, r²SCAN+rVV10 bound molecules more strongly by 0.42 eV on average (44%, in 38 cases), and atoms and radicals by 0.45 eV (12%, in 17). rev-vdW-DF2 did so by 21% and 13%. In 70 random cases, two searches that were at least as thorough as this one differed by over 0.05 eV in five (by up to 1.2 eV, or about 50%), and in a sixth only one of them found a minimum with the molecule whole. So a lower structure is missed in a few per cent or more. In 25 cases, 1.3 to 2 times the area moved the energy by 0.02 eV on average (1%), and 0.19 at most. On ten metallic faces two more held layers moved CO's and O's energies by 0.06 eV on average (2%), and by 0.13 at most.", "outcome": "No start stayed whole when DFT relaxed it, even one that began with no bond to the surface, so there is no value for the whole adsorbate. The rest is for the lowest product of those starts or of the same at other sites, which needn't be the lowest that there is.", "energy_of_that_product_eV": {"r²SCAN+rVV10": -3.57, "rev-vdW-DF2": -3.21, "vdW-DF2": -1.83}, "agreement": "The 3 functionals agree on the sign. They span 1.74 eV, or 49% of r²SCAN+rVV10's value.", "in_r²SCAN+rVV10": {"geometry": {"about": "A bond here is a distance within 0.4 Å of the sum of two covalent radii, or 0.3 Å with H.", "binding": "It is split into Cl2Si (bonded to the surface's Ru) and 2 × H (bonded to the surface's Ru). Within the adsorbate 2 Si–H bonds opened.", "bonds_to_the_surface": {"adsorbate Si (which had bonds to 2 Cl and 2 H) to surface Ru": {"ang": [2.32, 2.32, 2.76], "bond_index_ICOBI": [0.64, 0.64, 0.16]}, "adsorbate H (which had bonds to 1 Si) to surface Ru": {"ang": [1.79, 1.8, 1.92, 1.93, 1.97, 1.97], "bond_index_ICOBI": [0.29, 0.29, 0.21, 0.2, 0.18, 0.18]}, "adsorbate Cl (which had bonds to 1 Si) to surface Ru": {"ang": [2.52], "bond_index_ICOBI": [0.26]}}, "height_of_its_lowest_Si_over_the_outermost_Ru_ang": 1.89, "its_most_changed_bonds_free_and_adsorbed_ang": {"Si–Cl": [[2.04, 2.196], [2.04, 2.054]]}, "largest_move_in_the_slab_but_for_H_ang": {"Ru": 0.09}, "shortest_distance_to_its_periodic_images_ang": 5.45}, "rVV10's_term_within_the_whole_eV": -0.49, "bader_charges_e": {"net_on_the_adsorbate's_atoms": -0.28, "at_its_closest_bonds_before_and_after": {"adsorbate Cl (which had bonds to 1 Si)": [-0.78, -0.68], "adsorbate Si (which had bonds to 2 Cl and 2 H)": [2.91, 1.68], "adsorbate H (which had bonds to 1 Si)": [-0.68, -0.26], "surface Ru": [-0.06, -0.21]}}, "dipole_of_the_free_adsorbate_debye": 1.12, "work_function_clean_and_covered_eV": [5.15, 5.21], "d_band_centre_of_the_clean_site_from_the_fermi_level_eV": {"Ru": -1.59}, "other_relaxed_structures": [{"binding": "It is split into ClHSi (bonded to the surface's Ru), H (bonded to the surface's Ru) and Cl (bonded to the surface's Ru). Within the adsorbate 1 Si–H and 1 Si–Cl bonds opened.", "energy_from_the_same_zero_eV": -3.45}], "structure": {"about": "In Å, from the slab's nearest atom, with z along the outward normal.", "cell_ang": [[10.788, 0.0, 0.0], [-5.394, 9.343, 0.0], [0.0, 0.0, 27.0]], "adsorbate": ["Si -0.99 1.03 1.82", "H -1.42 3.88 1.04", "H 1.26 -0.74 1.04", "Cl -2.81 -0.01 2.49", "Cl -0.13 1.52 3.63"], "nearest_atoms_of_the_slab": ["Ru 0.00 0.00 0.00", "Ru -1.39 2.42 0.00", "Ru -2.74 4.73 -0.07", "Ru 1.33 -2.33 -0.07", "Ru 2.69 0.03 -0.07", "Ru -0.02 4.72 -0.07", "Ru -2.76 0.01 -0.03", "Ru -4.11 2.38 -0.08", "Ru -1.38 -2.34 -0.08", "Ru 1.35 2.39 -0.08", "Ru -1.37 7.04 -0.09", "Ru -0.03 -1.53 -2.14", "Ru -2.73 3.15 -2.14", "Ru 1.32 0.81 -2.14", "Ru -0.02 3.14 -2.14", "Ru -1.38 5.48 -2.13", "Ru 2.66 -1.52 -2.13", "Ru -5.45 0.04 -0.09", "Ru -4.09 -2.33 -0.09"]}}, "as_the_other_functionals_relaxed_it": {"rev-vdW-DF2": {"lattice_longer_by_percent": 0.5, "bond_from_its_Si_to_Ru_ang": 2.34}, "vdW-DF2": {"lattice_longer_by_percent": 3.6, "bond_from_its_Si_to_Ru_ang": 2.38}}, "orbital_levels_from_the_vacuum_eV": {"about": "An empty level within 1.2 eV of the vacuum is left out.", "r²SCAN+rVV10": {"free_adsorbate": {"highest_filled": -8.08}}}, "runs_below": "They are those on the slab with its adsorbate, and any that ran out of memory. The references' had like inputs, and are left out with their warnings. The first steps were stopped after six on purpose, which the DFT code can call a failure.", "run_times": ["relaxations with a learned potential, and not DFT (69 atoms): 17 s on one shared H100.", "search for poses with the learned potential PET-MAD-S 1.6.0 and D3 (69 atoms): 787 s on 16 vCPUs (AMD EPYC).", "r²SCAN+rVV10 first steps from several poses in the DFT code, 5 runs (69 atoms): 441 to 969 s each on 8 vCPUs (AMD EPYC).", "r²SCAN+rVV10 relaxation, 8 runs (69 atoms): 288 to 671 s each on 8 vCPUs (AMD EPYC).", "r²SCAN+rVV10 single point, 2 runs (69 atoms): 448 to 703 s each on 8 vCPUs (AMD EPYC).", "rev-vdW-DF2 relaxation (69 atoms): 161 s on 8 vCPUs (AMD EPYC).", "rev-vdW-DF2 single point (69 atoms): 108 s on 8 vCPUs (AMD EPYC).", "vdW-DF2 relaxation (69 atoms): 212 s on 8 vCPUs (AMD EPYC).", "vdW-DF2 single point (69 atoms): 102 s on 8 vCPUs (AMD EPYC)."]}